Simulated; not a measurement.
{"formula": "C16H24CoKO10", "space_group": "R3", "property": "refractive index and optical absorption", "method": {"name": "r²SCAN+rVV10 by independent particles, moved to HSE06's gap, without excitons, local fields, phonons or spin–orbit coupling", "program": "dft", "known_error": "In our tests on three crystals of molecules or rare-gas atoms the refractive index was 6 to 9% too high, partly because their relaxed cells are denser than the measured ones."}, "notes": ["The onsets rest on HSE06's gap, which is too narrow in such crystals, and leave out excitons, which lower a real edge and so take back much of that error, or reverse it. In our two tests, that gap lay 0.3 and 0.4 eV above the measured edge of absorption.", "Coordinates of k are in the reciprocal axes of the conventional cell.", "The remaining notes are on the crystal's structure and ground state.", "In a crystal of molecules, the gap in r²SCAN+rVV10 was typically 35 to 45% narrower than by G₀W₀ in our tests."], "caution": "Some of these results are doubtful; see the notes after them.", "values": {"refractive_index_at_long_wavelengths": 1.62, "electronic_permittivity": 2.63, "refractive_index_at_589_nm": 1.65, "refractive_index_at_589_nm_by_polarisation": {"across c": 1.66, "along c": 1.64}, "birefringence_at_long_wavelengths": 0.017, "birefringence_at_589_nm": 0.018, "abbe_number": 31, "onset_of_direct_absorption_at_1_per_μm_eV": 5.59, "onset_above_band_gap_eV": 0.01, "onset_of_direct_absorption_at_10_per_μm_eV": 5.59, "direct_absorption_at_589_nm_per_μm": 0, "efficiency_of_an_ideal_solar_cell_0.5_μm_thick_by_direct_absorption_percent": 0.0}, "structure": {"cell": {"a": 13.643, "c": 9.674}, "sites": [["K", "3a", 0, 0, 0.009], ["Co", "3a", 0, 0, 0.4154], ["H", "9b", 0.0143, 0.6571, 0.2643], ["H", "9b", 0.0006, 0.7625, 0.8133], ["H", "9b", 0.0257, 0.3485, 0.9976], ["H", "9b", 0.0126, 0.5474, 0.759], ["H", "9b", 0.0596, 0.5083, 0.3247], ["H", "9b", 0.0865, 0.4163, 0.7957], ["H", "9b", 0.1407, 0.3609, 0.5101], ["H", "9b", 0.1759, 0.788, 0.9308], ["C", "3a", 0, 0, 0.596], ["C", "9b", 0.0022, 0.7424, 0.923], ["C", "9b", 0.0265, 0.5474, 0.6474], ["C", "9b", 0.063, 0.9237, 0.3579], ["C", "9b", 0.0743, 0.405, 0.6836], ["C", "9b", 0.146, 0.361, 0.6231], ["O", "3a", 0, 0, 0.7159], ["O", "9b", 0.0717, 0.2277, 0.9534], ["O", "9b", 0.101, 0.5618, 0.9864], ["O", "9b", 0.1723, 0.7398, 0.6653]], "relaxed_in": "r²SCAN+rVV10", "starting_structure": "a measured one from the Crystallography Open Database"}, "ground_state": {"method": "r²SCAN+rVV10", "program": "dft", "energy_above_hull_meV_per_atom": 235, "magnetic_order": "none"}, "notes_on_the_results": {"notes": ["Every transition is moved up by 0.98 eV, which makes the least direct gap 5.59 eV, as in HSE06. That is also its band gap, to within 0.02 eV.", "The transition across r²SCAN+rVV10's least direct gap, at a point near k = (0.07, 0.07, 0), is weak: its Kane energy 2|p|²/m is 0.87 eV, as a mean over polarisations (0.85 across c and 0.90 along c). Several states lie at each end, and the Kane energy is summed over those at one end. The first transition at that point whose mean Kane energy is 1 eV or more lies 0.07 eV higher. But absorption is strong just above that gap, so the transition across the least direct gap doesn't describe the edge.", "Up to 13 eV, the mean ε₂, smoothed by 0.1 eV, has peaks of 7.7 at 5.7 eV, 2.6 at 7.0 eV, 0.53 at 8.8 eV and 3.3 at 11.0 eV.", "If this gap lies between the filled and the empty d levels of Co, HSE06 may overstate it, since in pyrite it sets such levels over 1 eV farther apart than GW does (Zhang and Jiang, 2021, Front. Chem. 9, 747972). The onsets would then be too high, and the index too low."]}, "run_times": {"this_property": ["HSE06 single point with band energies (52 atoms, 3×3×3 k-mesh, bands at 4 k-points): 97 s on 16 vCPUs (Intel Xeon).", "r²SCAN+rVV10 single point with independent-particle optics (52 atoms, 28 k-points, 218 bands, k·p interpolation between the k-points): 46 s on 16 vCPUs (Intel Xeon).", "r²SCAN+rVV10 single point with independent-particle optics (52 atoms, 28 k-points, 1 k-point for the optics, 90 empty bands): 34 s on 16 vCPUs (AMD EPYC).", "Together these used 47 vCPU-minutes."]}}